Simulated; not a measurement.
{"formula": "IrPd5", "space_group": "Cmmm", "property": "optical response and colour of a metal", "method": {"name": "r²SCAN", "program": "dft", "known_error": "In our tests on 21 metals, its reflectance near 633 nm missed the measured one by 4 percentage points in the median, but by 19 to 28 in copper, TiN and AuAl₂, and in an earlier test by 38 in VN."}, "notes": ["The spectrum is that of independent particles, without local fields or spin–orbit coupling. The free electrons' damping isn't calculated, but taken as 0.1 eV. The transitions between bands are smeared by 0.1 eV, and their lifetimes, which would smooth peaks and dips, are left out.", "A reflectance is a flat surface's at normal incidence, and the colour is that of its mirror reflection in daylight. They and ε are means over polarisations. The film is free-standing and has that mean ε, and the sunlight is AM1.5G. The sphere is far smaller than the wavelength, and a value for a range is a mean over photon energy.", "These are the figures of the magnetic order that is given, and can change much with that order. The plasma energy and colour can be far off if the moments are false.", "The lowest plasmon is taken as the first energy at which ε₁ rises through zero with an ε₂ under 2, or under 5 if that zero is sharp. The strongest peak of energy loss can lie far higher.", "The remaining notes are on the crystal's structure and ground state.", "The magnetic orders were compared without spin–orbit coupling, which is strong on Ir, and can change which is lowest."], "caution": "The crystal's structure or ground state is in some doubt; see the notes after the results.", "structure": {"cell": {"a": 3.913, "b": 11.666, "c": 3.886}, "sites": [["Ir", "2a", 0, 0, 0], ["Pd", "2c", 0.5, 0, 0.5], ["Pd", "4i", 0, 0.3355, 0], ["Pd", "4j", 0, 0.164, 0.5]], "relaxed_in": "r²SCAN", "starting_structure": "a guess, made by putting other elements into a known structure and scaling its cell"}, "values": {"unscreened_plasma_energy_of_free_electrons_eV": 5.46, "least_unscreened_plasma_energy_over_polarisations_eV": 4.92, "polarisation_of_plasmon_and_onset": "along a", "lowest_plasmon_eV": 7.93, "interband_onset_eV": null, "reflectance_percent": {"450 nm": 71, "550 nm": 75, "633 nm": 76, "650 nm": 77}, "permittivity_at_633_nm": {"ε1": -23, "ε2": 24}, "interband_ε2": {"0.5 eV": 175, "0.75 eV": 102, "1 eV": 59, "1.25 eV": 43, "1.5 eV": 34, "2 eV": 23, "3 eV": 11, "5 eV": 4.4}, "plasmonic_quality_−ε1/ε2_at_633_nm": 0.94, "colour_CIELAB": {"L*": 89, "a*": 0, "b*": 3, "C*": 3}, "sunlight_absorbed_by_an_opaque_piece_percent": 22, "daylight_through_a_10_nm_film_percent": 17, "width_of_hyperbolic_range_eV": 0.0, "absorption_of_a_small_sphere_in_water_um2_per_um3": {"400 to 700 nm": 11, "700 to 1350 nm": 2.2}, "mean_interband_ε2_from_800_to_2500_nm": 74}, "ground_state": {"method": "r²SCAN", "program": "dft", "energy_above_hull_meV_per_atom": 100, "magnetic_order": "ferromagnetic", "kind_of_order_is_decided_in_this_method": false}, "notes_on_the_results": {"notes": ["The free electrons' plasma energy is 5.46 eV (5.9 along a, 4.9 along b and 5.5 along c). The plasmon is given for light polarised along a, where the crystal conducts best. With the transitions between bands, the lowest plasmon lies at 7.93 eV, where that polarisation's ε₁ rises through zero and ε₂, with the free electrons' part, is 1.8. By axis, the lowest plasmons are: 7.93 eV along a, 7.89 eV along b and 7.94 eV along c.", "For light polarised along a, the ε₂ of the transitions between bands is already over 1 at 0.3 eV, the lowest energy that is looked at, so no onset is given. A clear window, in which it stays under 1 just above the plasmon, is looked for only where the plasmon lies under 5 eV.", "The absorption of a small sphere of it in water has no strong, clear peak between 0.5 and 5 eV, but rises to 121 μm² per μm³ by 5 eV. The sphere's plasmon needs ε₁ near −3.5 and a small ε₂.", "The remaining notes are on the crystal's structure and ground state.", "The magnetic order is undecided, since the lowest states are too close to rank with confidence. DFT often gives a metal weak moments that the real one lacks, so this one's may not be real.", "Spin–orbit coupling takes the ground state's largest spin moment from 0.62 to 0.22 μB."]}, "run_times": {"this_property": ["r²SCAN single point with independent-particle optics (6 atoms, 972 k-points, 114 bands, k·p interpolation between the k-points, spin-polarised): 4.2 min on 4 vCPUs (AMD EPYC)."]}}